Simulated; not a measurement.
{"formula": "Li2CaAt4", "space_group": "C2/m", "property": "effective masses", "method": {"name": "r²SCAN+rVV10 without spin–orbit coupling or phonons, as the bare bands' conductivity masses, averaged over each edge's carriers at 300 K", "program": "The DFT code and BoltzTraP2 26.3.1", "known_error": "Without spin–orbit coupling, masses in compounds of Tl, Pb, Bi, Po or At can be far off, and in our tests on two lead chalcogenides were about four times the measured ones or more."}, "notes": ["A carrier's mass is the harmonic mean over directions.", "The distance to the next band is the least at one k-point, among the states within 0.1 eV of the edge.", "Spin–orbit coupling on its heavy atoms can change the masses markedly.", "The remaining notes are on the crystal's structure and ground state.", "Nearly all the compounds of At from which the hull is built are copies of like elements' compounds, so a missing competing phase is likelier than usual.", "Spin–orbit coupling, left out unless a result names it, is strong in At. In our r²SCAN tests it raised four astatides' formation energies by 0.2 eV per At atom, lowered KAtF₄'s by as much, and narrowed the astatides' gaps by up to 0.9 eV.", "The gap in r²SCAN+rVV10 is typically 20 to 30% too narrow, by our tests.", "With spin–orbit coupling a gap in r²SCAN+rVV10 is usually too narrow, so it needn't be nearer the real one than the gap without."], "caution": "The crystal's structure or ground state is in some doubt; see the notes after the results.", "values": {"electron_mass_mₑ": 0.38, "electron_masses_by_direction_mₑ": {"along b": 0.24, "at 4° from [10−1]": 0.47, "at 23° from the normal to the ab plane": 0.58}, "electron_density_of_states_mass_mₑ": 0.42, "effective_density_of_conduction_states_at_300_K_per_cm3": 6.7e+18, "conduction_bottom_at": "Γ", "distance_to_the_next_conduction_band_eV": 0.22, "hole_mass_mₑ": 1.3, "hole_masses_by_direction_mₑ": {"at 2° from c": 0.8, "at 2° from the normal to the bc plane": 1.8, "along b": 2.0}, "hole_density_of_states_mass_mₑ": 1.5, "effective_density_of_valence_states_at_300_K_per_cm3": 4.8e+19, "valence_top_at": "Γ", "distance_to_the_next_valence_band_eV": 0.06}, "structure": {"cell": {"a": 16.214, "b": 4.505, "c": 7.605, "beta": 115.75}, "sites": [["Li", "4i", 0.2667, 0, 0.3158], ["Ca", "2a", 0, 0, 0], ["At", "4i", 0.1236, 0, 0.4601], ["At", "4i", 0.3651, 0, 0.0315]], "relaxed_in": "r²SCAN+rVV10", "starting_structure": "a guess, made by putting other elements into another crystal's structure, with its cell estimated from like compounds, by learned potentials and a fit to DFT's volumes"}, "ground_state": {"method": "r²SCAN+rVV10", "program": "dft", "energy_above_hull_meV_per_atom": 26, "magnetic_order": "none"}, "notes_on_the_results": {"notes": ["The remaining notes are on the crystal's structure and ground state.", "The crystal's relaxation moved far from the starting structure.", "The crystal's relaxation began from a learned potential's guess, far from the starting structure, from which it couldn't be completed."]}, "run_times": {"this_property": ["r²SCAN+rVV10 single point with band energies (7 atoms, 45 k-points, bands at 70 k-points): 36 s on 4 vCPUs (Intel Xeon).", "r²SCAN+rVV10 single point with band energies, 4 runs (7 atoms, 45 k-points): from 12 s (bands at 259 k-points) to 39 s (bands at 320 k-points) on 16 vCPUs, summing to 1.9 min.", "BoltzTraP2, band interpolation and Boltzmann transport (7 atoms, 6 bands, 591 irreducible k-points): 6 s on 4 vCPUs (AMD EPYC).", "Together these used 32 vCPU-minutes."]}}